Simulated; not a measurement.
{"formula": "Ra4ZrRu3O12", "space_group": "R-3m", "property": "refractive index and optical absorption", "method": {"name": "r²SCAN by independent particles, moved to HSE06's gap, without excitons, local fields, phonons or spin–orbit coupling", "program": "dft", "known_error": "We have no test on magnets, and in our tests on 54 other crystals with direct gaps over 1.2 eV, it missed the refractive index measured below the gap by 3% on average."}, "notes": ["Spin–orbit coupling, which is left out, may change the gap and this spectrum.", "The onsets share the error of HSE06's gap. In our one test on a magnet of a 4d or 5d metal HSE06's gap was about 2 eV wider than the measured one, and in 44 magnetic insulators of 3d metals it missed by 0.7 eV on average.", "The remaining notes are on the crystal's structure and ground state.", "Nearly all the compounds of Ra from which the hull is built are copies of like elements' compounds, so a missing competing phase is likelier than usual.", "The magnetic orders were compared without spin–orbit coupling, which is strong on Ru, and can change which is lowest.", "r²SCAN can choose the wrong magnetic order, or give one to a crystal that really has none."], "caution": "Some of these results are doubtful; see the notes after them.", "values": {"refractive_index_at_long_wavelengths": 2.84, "electronic_permittivity": 8.08, "refractive_index_at_589_nm": 2.3, "refractive_index_at_589_nm_by_polarisation": {"across c": 2.09, "along c": 2.68}, "birefringence_at_long_wavelengths": 1.162, "birefringence_at_589_nm": 0.706, "abbe_number": null, "onset_of_direct_absorption_at_1_per_μm_eV": 1.46, "onset_above_band_gap_eV": 0.08, "onset_of_direct_absorption_at_10_per_μm_eV": 1.51, "direct_absorption_at_589_nm_per_μm": 4.0, "efficiency_of_an_ideal_solar_cell_0.5_μm_thick_by_direct_absorption_percent": 30.3}, "structure": {"cell": {"a": 5.908, "c": 29.069}, "sites": [["Ra", "6c", 0, 0, 0.1286], ["Ra", "6c", 0, 0, 0.2873], ["Zr", "3a", 0, 0, 0], ["Ru", "3b", 0, 0, 0.5], ["Ru", "6c", 0, 0, 0.4124], ["O", "18h", 0.1516, 0.8484, 0.4555], ["O", "18h", 0.1638, 0.8362, 0.6258]], "relaxed_in": "r²SCAN", "starting_structure": "a guess, made by putting other elements into another crystal's structure, with its cell estimated from like compounds, by learned potentials and a fit to DFT's volumes"}, "ground_state": {"method": "r²SCAN", "program": "dft", "energy_above_hull_meV_per_atom": 0, "magnetic_order": "antiferromagnetic"}, "notes_on_the_results": {"notes": ["Every transition is moved up by 1.00 eV, which makes the least direct gap 1.44 eV, as in HSE06. The band gap in HSE06 is 1.38 eV, and without phonons nothing is absorbed between the two.", "The transition across r²SCAN's least direct gap is forbidden or nearly so: its Kane energy 2|p|²/m is under 0.01 eV. No transition at that point up to 3.0 eV higher has a mean Kane energy of 1 eV. But absorption is strong just above that gap, so the transition across the least direct gap doesn't describe the edge.", "The polarisations' onsets lie close together: their spread, from where one reaches 1 per μm to where all do, is 0.04 eV.", "Up to 8 eV, the mean ε₂, smoothed by 0.1 eV, has 6 peaks, of which the lowest in energy and the most prominent are 15 at 1.6 eV, 8.2 at 2.5 eV, 3.0 at 4.2 eV and 8.1 at 7.6 eV.", "Light of 589 nm lies above the direct gap, so the index there is the real part of a complex one, which we haven't tested and which can change fast with the wavelength. The mean index rises by 0.2036 from 656 to 486 nm, for an Abbe number of 6.6, which doesn't count, since the crystal absorbs at or near those wavelengths.", "Sunlight (AM1.5G) offers 33.6 mA/cm² above the band gap of 1.38 eV, of which a film 500 nm thick on a mirror, with no reflection at its front, absorbs 30.4 by direct transitions. With only the radiative loss of a perfect absorber with that gap, a film's efficiency would be 30.3%. That is as uncertain as the absorption near the edge.", "The shift exceeds the gap that it corrects, so the strength of the absorption near the edge is uncertain. Where that absorption is strong, the index is uncertain too, even at long wavelengths. In a magnet one shift for all transitions is crude, and those within an ion's own shell, which colour many such crystals, are missing.", "The order of its spins splits polarisations that the given structure makes alike, so the spread of the onsets is unsure, and the birefringence may owe something to that order.", "HSE06 can hold up moments and open a false gap in a compound of a 4d or 5d metal that is really a metal, as many ruthenates and molybdates are.", "The remaining notes are on the crystal's structure and ground state.", "Without a U, the gap in r²SCAN of a compound with moments on an open d shell can be several times too narrow."]}, "run_times": {"this_property": ["HSE06 single point with band energies (40 atoms, 9 k-points, bands at 3 k-points, spin-polarised): 3.4 min on 32 vCPUs (Intel Xeon).", "r²SCAN single point with independent-particle optics, 2 runs (40 atoms, 100 k-points, spin-polarised): 4.3 min (1 k-point for the optics, 126 empty bands) and 2.0 h (203 empty bands, k·p interpolation between the k-points) on 16 vCPUs (Intel Xeon).", "Together these used 35 vCPU-hours."]}}